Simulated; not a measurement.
{"title": "Selective deposition: Mo(PhEt)₂ [bis(ethylbenzene)molybdenum] on a layer of the inhibitor aniline on bare Mo(110)", "layer": {"each_molecule_binds_by": "aniline → C₆H₆N* + ½ H₂", "molecules_in_the_full_cell": 4, "molecules_per_nm2": 2.6, "note": "The layer is taken as given here, whether or not it would form and last at a process's temperature."}, "notation": "A star marks what is bound to the surface, and an inhibitor's group is written as its formula in square brackets.", "series": [{"series": "Selective deposition: Mo(PhEt)₂ [bis(ethylbenzene)molybdenum] on a layer of aniline on each surface", "what_changes": "the surface"}, {"series": "Selective deposition: each precursor on a layer of aniline on bare Mo(110)", "what_changes": "the precursor"}, {"series": "Selective deposition: Mo(PhEt)₂ [bis(ethylbenzene)molybdenum] on a layer of each inhibitor on bare Mo(110)", "what_changes": "the inhibitor"}], "method": {"slab": "The slab was cut from the bulk crystal, with 4 atomic layers. The lowest 2 are held at the bulk's places. Its pattern was then repeated in a wider cell. Learned potentials proposed the layer's packing. For this record DFT relaxed all but the 44 held atoms of the slab's 140 (Mo₈₈C₂₄H₂₄N₄), in a periodic cell of 12.96 by 13.34 Å at 117° (1.54 nm²) that is 30 Å high. Those atoms and that height are the full layer's.", "dft": "Plane-wave PAW DFT, with a cutoff of 510 eV (around which the plane waves fade out), a 2×2 mesh of k-points shifted from Γ by 0.5 and 0.5 of a step, Gaussian smearing of 0.2 eV and a dipole correction. Each gas is one molecule in a box, at the same cutoff. Structures were converged on r²SCAN+rVV10's own forces, to 0.05 eV/Å, or at worst 0.1, unless a doubt says otherwise, by our optimiser, in which a learned potential only chooses the next point. Each energy is then a single point with a search for lower electronic states, magnetic ones included. The values in optB88-vdW and rev-vdW-DF2 are such single points on r²SCAN+rVV10's structures, and not those methods' own minima or saddles.", "search": "The structures were proposed by the potential PET-MAD (PET-MAD-S 1.6, learned from r²SCAN without spin), with D3(BJ) added. For binding, the whole precursor was dropped on the layer from up to 32 starts, and the lowest were briefly annealed with the layer. A reaction's own start counts as bound too, unless the potential's way in to it has a hump that would hinder it. A lower start behind such a hump is noted, or listed as a reaction if it binds by over 1.8 eV. Each search's energies count from the lowest, in DFT, of a few forms of the layer alone, among them any lower one that it had itself made. These reactions were searched, unless a note says otherwise: the sort that is fastest on the clean face and up to two others, at the roomiest places that the layer leaves, and the likeliest of a few sorts of attack on the inhibitor. For each, the precursor was lowered into the layer from up to 32 starts, held with its bonds half made, and annealed. The lowest structures were climbed to saddles, or scanned along those bonds. Where the top was low, the precursor was also drawn back out by stages, to look for a higher point on its way in. DFT then converged the best path's top and its products, but didn't follow the path between them. A saddle has a negative curvature in DFT along the reacting bonds, and may have soft unstable motions besides. Where none was reached, the top is a structure that springs held, without the springs' energy, which can lie above or below the true saddle. Where the way in has a top too, the values are for the one whose free energy at 500 K is estimated to be higher, and each rate takes whichever is higher by its own method and temperature. A second learned potential also annealed some of the best structures, and its structure is used where DFT found that clearly lower. A lower pose or path, or another reaction altogether, may exist.", "states": "All of these are r²SCAN+rVV10's, unless a key names another method. An atom's number is its place in the cell, and a bonded neighbour is any atom within about 1.3 times the sum of the covalent radii, which at a saddle can be a mere contact. Energies count from the surface before the step, with any arriving gas far away. The dipole is the whole cell's, and is positive where its positive end is on top. The room above a site is the mean distance to the inhibitors' nearest heavy atom from points 1.5, 3 and 4.5 Å above it, each counted up to 6 Å. Positions are those of the precursor and the atoms that hold it, with the vacuum along +z.", "rates": "Rates are by transition-state theory, from each named method's energies on r²SCAN+rVV10's structures, with a value for each temperature. The spread is the range of the methods' logarithms. rev-vdW-DF2 and optB88-vdW are close kin, so their agreement shows little. Gases are ideal, with their translation, rigid rotation, symmetry number and spin. Estimated vibrations come from a rule of ours, which turns a gas's rigid motions into soft vibrations and is fitted to calculated ones, so their prefactors are only typical ones. On 919 calculated states, most of them outside that fit, it misses the free energy's thermal part by 12% on average (about 13-fold in a rate at 280 °C), and by far more with bulky ligands, so it's shifted to match a like calculated state where there is one. For a bulky precursor that is bonded or reacting on an insulator's layer, that shift instead comes from fits of ours to how tightly its structure is held, made on about 4,000 calculated states. With each face left out in turn, they miss those states' thermal part by 5% on average (about threefold in a rate at 250 °C). They're less sure in the most crowded states, and at a top that is no saddle. On a conductor's layer the same fits are used, and are less sure, since they were made on insulators. They're corrected there by half of their mean miss on the clean face, for that precursor or else for others. Every site is taken to cover 0.2 nm², to match the calculated one, to ignore its neighbours and to trap each molecule that strikes it while it's empty. Desorption follows from that by detailed balance. “At once” marks a constant over kT/h, about 10¹³ s⁻¹, where this theory fails and no spread is given. A reaction's rate is how fast an unreacted site is converted for good, if that were its only reaction. A product can fall back until its by-product leaves, or until a further step uses it up, which is assumed to take a second. Only the time that a site spends unreacted is counted, so a rate can exceed that step's. An H atom that splits off an arriving molecule on a metal is assumed not to return. The rate includes the wait for a molecule, so it can't exceed the collisions, and methods that all reach that limit may still differ on the barrier. Tunnelling, other conformers and a weakly bound molecule's free gliding are left out, so the spread isn't the whole error. These are single steps on an ideal face, and not rates of growth."}, "known_errors": ["A second check judged r²SCAN+rVV10's mean errors by pass marks that we fixed beforehand. Its measurements are mostly of small molecules, and its desorptions mostly of weakly bound ones, near 200 K. The 55 free-energy barriers to desorption from metals were 22% off, mostly too high, which passes, but is no better than guessing one value for all (rev-vdW-DF2 was 30% off, mostly too low, and misses). Without Au and Ag r²SCAN+rVV10's error is 32%, which would miss. The 31 on bare oxides and graphite were 18% off, which passes (rev-vdW-DF2 was 29% off, and misses). The 20 prefactors of desorption were 1.5 decades off, mostly too high, which only just passes, but is no better than guessing one value for all. The 16 free-energy barriers to a first reaction on metals were 26% off, mostly too low, which misses (rev-vdW-DF2 was 26% off, mostly too low, and misses). The 14 free-energy barriers to a layer's decomposition on metals were 51% off, mostly too high, which misses, and is no better than guessing one value for all (rev-vdW-DF2 was 50% off, and misses). The worst was four times too high, in a perfect layer that left its fragments no free site, and 3 more layers gave no value. The 10 chances that a precursor reacts at a collision were 4.2 decades off, too high in 8, which misses, and is no better than guessing one value for all (rev-vdW-DF2 was 4.0 decades off, too high in 8, and misses). About half of those references are our estimates from the dose that saturates a face, whereas the calculation is for its best site. The 12 chances that H₂ or CH₄ reacts at a collision with a metal were 1.6 decades off, too high in 12, which passes (rev-vdW-DF2 was 1.0 decades off, too high in 10, and passes). The 43 full layers' densities were 27% off, which misses. On metals the outcome was right for 42 of 43 molecules that react on heating, and 18 of 27 that leave whole, which misses. Another 5 of its slowest cases hadn't ended. No rate was checked for a precursor of Mo, Ru or Hf, on a native oxide, or for any precursor on a layer.", "The layer is one packing in a small periodic cell, on an ideal slab, and a missing molecule repeats in every cell. A real layer has a range of gaps, and boundaries and dirt, and can spread aside to make room. A co-reactant can also change it, as by hydrolysing a silane's remaining ligands. So these numbers don't say whether a real film grows. No barrier in a layer has been checked against a measurement.", "Forty cases on layers were searched again, from another seed and with twice the effort. In r²SCAN+rVV10, 76 bound states moved by 0.06 eV on average (5% of the binding), and three were lower by 0.2 to 0.9 eV. 126 reactions' tops moved by 0.15 eV (13% of their mean distance from the gas's level): 12 were lower by 0.2 to 1.3 eV, and 14 higher by 0.2 to 1.0. Both searches share their potentials and their rules for sites, and can miss the same path.", "Outside the rates, energies are electronic ones, extrapolated to no smearing, with no zero-point, thermal or entropy terms and no spin–orbit coupling. They hold for this slab and coverage, and the slab's size wasn't varied for this case.", "These are calculated steps on ideal slabs, and no forecast of whether or where a film grows, even where the methods agree. A rule that we built on such steps called 22 of 50 published cases of selective deposition rightly (44%), where always saying “no selectivity” gets 25."], "on_the_layer_with_one_molecule_missing": {"doubts": ["Some of these results are doubtful; see the notes after them."], "the_layer_alone": {"room_above_the_roomiest_site_Å": 3.7, "work_function_eV": 3.27, "dipole_e_Å": 1.34}, "binding": {"value": {"quantity": "adsorption energy of the whole precursor, which is negative where it binds", "eV": {"r²SCAN+rVV10": -1.43, "optB88-vdW": -1.26, "rev-vdW-DF2": -1.16}, "agreement": "The slab's 3 methods with dispersion agree on the sign, and span 0.27 eV, or 19% of r²SCAN+rVV10's value."}, "held_by": "bonding of its Mo to the face's Mo, bonding of its C to the face's Mo and bonding of its H to the face's Mo", "shortest_distances_Å": {"its C to the face's Mo": 2.3, "its Mo to the face's Mo": 2.63}, "height_of_its_Mo_above_the_undisturbed_layer's_highest_heavy_atom_Å": -0.1, "bader_charge_of_the_bound_molecule_e": -0.73}, "reactions": [{"sort": "scission of one of its C–H bonds", "equation": "Mo(PhEt)₂ → C₁₆H₁₉Mo* + H*, by C–H scission"}], "not_searched": ["No further reaction was searched, since in the learned potential the precursor reacts freely with the face itself."], "rates": {"celsius": [150, 250, 350], "gas_pressure_Pa": 10, "log10_collisions_with_a_site_per_second": [4.2, 4.1, 4.1], "the_whole_molecule": {"vibrations": "estimated", "entropy_of_adsorption_J_per_mol_K_at_250_C_and_1_bar": -196, "desorption": {"log10_prefactor_per_second_at_250_C": 18.1, "arrhenius_activation_energy_eV_at_250_C": {"r²SCAN+rVV10": 1.5, "rev-vdW-DF2": 1.23, "optB88-vdW": 1.34}, "log10_rate_constant_per_second": {"r²SCAN+rVV10": [0.2, 3.6, 6.0], "rev-vdW-DF2": [3.4, 6.3, 8.2], "optB88-vdW": [2.2, 5.3, 7.3], "spread": [3.2, 2.7, 2.2]}}, "log10_share_of_sites_taken_if_it_did_not_react": {"r²SCAN+rVV10": [0.0, -0.1, -1.9], "rev-vdW-DF2": [-0.1, -2.1, -4.1], "optB88-vdW": [0.0, -1.2, -3.2], "spread": [0.1, 2.0, 2.2]}}, "reactions": [{"equation": "Mo(PhEt)₂ → C₁₆H₁₉Mo* + H*, by C–H scission"}]}, "notes_on_the_results": {"doubts": ["The relaxation of the free precursor ran out of steps, with a largest force of 0.04 eV/Å."]}}, "run_times": ["annealing of the layer with the learned potential PET-MAD and D3(BJ), 2 runs (127 to 140 atoms): 355 to 423 s each on 16 vCPUs (AMD EPYC).", "search for the precursor's poses on the layer with the learned potential PET-MAD and D3(BJ), 2 runs (164 to 177 atoms): 910 to 1,014 s each on 16 vCPUs (Intel Xeon).", "search for the precursor's reaction in the layer with the learned potential PET-MAD and D3(BJ), 3 runs (164 to 177 atoms): 2,517 to 4,211 s each on 16 vCPUs (Intel Xeon).", "r²SCAN+rVV10 relaxation of a molecule in the DFT code, with the learned potential PET-MAD choosing the steps, 2 runs (37 atoms): 326 to 359 s each on 16 vCPUs (AMD EPYC).", "r²SCAN+rVV10 single point of a molecule in the DFT code, with a search for lower electronic states (37 atoms): 54 s on 16 vCPUs (AMD EPYC).", "r²SCAN+rVV10 relaxation, with the learned potential PET-MAD choosing the steps, 9 runs (127 to 177 atoms): 79 to 1,278 s each on 16 vCPUs (AMD EPYC, Intel Xeon).", "anneals by molecular dynamics, and relaxations with a learned potential, and not DFT, 4 runs (164 to 177 atoms): 70 to 161 s each on one shared H100.", "r²SCAN+rVV10 single point, with a search for lower electronic states, 9 runs (127 to 177 atoms): 1,106 to 4,333 s each on 16 vCPUs (AMD EPYC, Intel Xeon).", "r²SCAN+rVV10 search for a saddle in the DFT code, with the learned potential PET-MAD choosing the steps, 3 runs (164 to 177 atoms): 2,557 to 3,363 s each on 16 vCPUs (Intel Xeon).", "r²SCAN+rVV10 held relaxation, with the learned potential PET-MAD choosing the steps (177 atoms): 2,139 s on 16 vCPUs (Intel Xeon).", "rev-vdW-DF2 single point, with a search for lower electronic states, 8 runs (127 to 177 atoms): 679 to 2,176 s each on 16 vCPUs (AMD EPYC, Intel Xeon).", "optB88-vdW single point, with a search for lower electronic states, 8 runs (127 to 177 atoms): 496 to 2,543 s each on 16 vCPUs (AMD EPYC, Intel Xeon).", "rev-vdW-DF2 single point of a molecule in the DFT code, with a search for lower electronic states (37 atoms): 45 s on 16 vCPUs (Intel Xeon).", "optB88-vdW single point of a molecule in the DFT code, with a search for lower electronic states (37 atoms): 25 s on 16 vCPUs (AMD EPYC).", "rev-vdW-DF2 single point, with a search for lower electronic states (177 atoms): 248 s on 32 vCPUs (AMD EPYC).", "optB88-vdW single point, with a search for lower electronic states (177 atoms): 330 s on 32 vCPUs (Intel Xeon)."]}